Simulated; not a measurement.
{"series": "A film of a wurtzite-type crystal (0001), 8 cation planes thick, at the polar bulk's lattice, between Ti(0001) electrodes", "what_changes": "the film", "about": "These values are gathered from the members' own records, and the series may have further members that aren't given here. A pair of members is compared in the methods that have both. The methods disagree on it if two put it in opposite orders, each by more than any stated margin, and it's otherwise too close to tell if one is within that margin. Signs are counted likewise. A percentage is null where the mean size is within the margin. Agreement between methods doesn't show that they're right.", "quantities": [{"quantity": "the electron barrier at the top electrode, with the polarisation pointing towards it, with HSE06's band edges, in eV", "methods_and_checks": ["Each is a shorted, periodic stack at 0 K, relaxed in r²SCAN+rVV10 in VASP from one domain, with interfaces that the learned potential PET-MAD proposed. The other methods are single points on that structure. The electrodes are strained onto the film, by amounts and in cells that can differ between members. An alloy is one ordered arrangement. A stack with an electrode of pure Fe, Co or Ni has collinear spin, and any other has no spin, even if it's magnetic. A barrier is the distance from the Fermi level to the film's band edge, extrapolated to its outermost cations along the straight line of the electrostatic potential at its middle's atoms, whose slope is the field. In a polar (001) fluorite that line is fitted with a tail from each face, which falls to 31% a plane, so its field is the one that the middle would have without the faces' distortions. The values with HSE06's edges are r²SCAN+rVV10's, moved by HSE06's shift of the edge in the film's bulk, so for one bulk their changes are r²SCAN+rVV10's own. These ideal interfaces miss our marks against measured ones, which are rough, oxidised and full of defects. Our 52 barriers with HSE06's edges are a mean of 0.6 eV (28%) off, counting three that we couldn't calculate as wholly wrong, and their changes between electrodes 0.47 eV (94%), with 71% of signs right. In GaN the Fermi level always came out too near the valence band, by up to 1.2 eV. In our own tests, HSE06 in the whole stack differed from its edges alone by a mean of 0.15 eV, and by up to 0.7 (25%). An electrode twice as thick moved two stacks' barriers by up to 0.07 eV (3%), and Quantum ESPRESSO matched VASP's PBEsol barriers to a mean of 0.01 eV (under 1%). Faces of nearly the same energy can have very different barriers, and the search can miss a lower one. Between HfO₂, Hf₀.₅Zr₀.₅O₂ and ZrO₂ on one electrode, beyond the usual shift between those films, 30% of the barriers differed by over 0.25 eV (14% of their mean), and the worst by 2.5 eV, which can reverse the change on switching. So such a difference may come from the face that was found, and not from the film or electrode."], "members": [{"member": "AlN", "note": "Its cell has 8 Å², with an electrode strained by up to 6%. The film is reconstructed at the face that the polarisation points towards, which can move a barrier by several tenths of an eV. ", "HSE06's edges on r²SCAN+rVV10's line-up": 3.31}, {"member": "Al₀.₆₇Sc₀.₃₃N", "note": "Its cell has 28 Å², with an electrode strained by up to 4%. It has doubts on a distorted electrode. ", "HSE06's edges on r²SCAN+rVV10's line-up": 1.47}, {"member": "Al₀.₈₆Sc₀.₁₄N", "note": "Its cell has 61 Å², with an electrode strained by up to 5%. ", "HSE06's edges on r²SCAN+rVV10's line-up": 2.25}, {"member": "GaN", "note": "Its cell has 61 Å², with an electrode strained by up to 4%. The film is reconstructed at the face that the polarisation points towards, which can move a barrier by several tenths of an eV. It has doubts on a distorted electrode and carriers that may spill into the film in r²SCAN+rVV10. ", "HSE06's edges on r²SCAN+rVV10's line-up": 1.66}, {"member": "Ga₀.₆₇Sc₀.₃₃N", "note": "Its cell has 28 Å², with an electrode strained by up to 2%. The film is reconstructed at the face that the polarisation points towards, which can move a barrier by several tenths of an eV. It has doubts on a distorted electrode. ", "HSE06's edges on r²SCAN+rVV10's line-up": 1.94}, {"member": "ZnO", "note": "Its cell has 27 Å², with an electrode strained by up to 5%. The film is reconstructed at the face that the polarisation points towards, which can move a barrier by several tenths of an eV. It has doubts on a distorted electrode and the k-mesh. ", "HSE06's edges on r²SCAN+rVV10's line-up": 0.25}, {"member": "Zn₀.₆₇Mg₀.₃₃O", "note": "Its cell has 27 Å², with an electrode strained by up to 4%. It has doubts on a distorted electrode, the k-mesh and carriers that may spill into the film in r²SCAN+rVV10. ", "HSE06's edges on r²SCAN+rVV10's line-up": 0.16}]}, {"quantity": "the electron barrier at the top electrode, with the polarisation pointing towards it, in eV", "methods_and_checks": ["Each is a shorted, periodic stack at 0 K, relaxed in r²SCAN+rVV10 in VASP from one domain, with interfaces that the learned potential PET-MAD proposed. The other methods are single points on that structure. The electrodes are strained onto the film, by amounts and in cells that can differ between members. An alloy is one ordered arrangement. A stack with an electrode of pure Fe, Co or Ni has collinear spin, and any other has no spin, even if it's magnetic. A barrier is the distance from the Fermi level to the film's band edge, extrapolated to its outermost cations along the straight line of the electrostatic potential at its middle's atoms, whose slope is the field. In a polar (001) fluorite that line is fitted with a tail from each face, which falls to 31% a plane, so its field is the one that the middle would have without the faces' distortions. These ideal interfaces miss our marks against measured ones, which are rough, oxidised and full of defects. Our 52 barriers with HSE06's edges are a mean of 0.6 eV (28%) off, counting three that we couldn't calculate as wholly wrong, and their changes between electrodes 0.47 eV (94%), with 71% of signs right. In GaN the Fermi level always came out too near the valence band, by up to 1.2 eV. In our own tests, HSE06 in the whole stack differed from its edges alone by a mean of 0.15 eV, and by up to 0.7 (25%). An electrode twice as thick moved two stacks' barriers by up to 0.07 eV (3%), and Quantum ESPRESSO matched VASP's PBEsol barriers to a mean of 0.01 eV (under 1%). Faces of nearly the same energy can have very different barriers, and the search can miss a lower one. Between HfO₂, Hf₀.₅Zr₀.₅O₂ and ZrO₂ on one electrode, beyond the usual shift between those films, 30% of the barriers differed by over 0.25 eV (14% of their mean), and the worst by 2.5 eV, which can reverse the change on switching. So such a difference may come from the face that was found, and not from the film or electrode."], "members": [{"member": "AlN", "note": "Its cell has 8 Å², with an electrode strained by up to 6%. The film is reconstructed at the face that the polarisation points towards, which can move a barrier by several tenths of an eV. ", "r²SCAN+rVV10": 3.21, "PBEsol": 2.67, "LDA": 2.75, "RPBE": 2.8, "TASK": 4.12}, {"member": "Al₀.₆₇Sc₀.₃₃N", "note": "Its cell has 28 Å², with an electrode strained by up to 4%. It has doubts on a distorted electrode. ", "r²SCAN+rVV10": 1.13, "PBEsol": 0.86, "LDA": 0.8, "RPBE": 0.98, "TASK": 1.46}, {"member": "Al₀.₈₆Sc₀.₁₄N", "note": "Its cell has 61 Å², with an electrode strained by up to 5%. ", "r²SCAN+rVV10": 1.93, "PBEsol": 1.62, "LDA": 1.54, "RPBE": 1.72, "TASK": 2.25}, {"member": "GaN", "note": "Its cell has 61 Å², with an electrode strained by up to 4%. The film is reconstructed at the face that the polarisation points towards, which can move a barrier by several tenths of an eV. It has doubts on a distorted electrode and carriers that may spill into the film in r²SCAN+rVV10. ", "r²SCAN+rVV10": 1.29, "PBEsol": 0.99, "LDA": 1.05, "RPBE": 1.06}, {"member": "Ga₀.₆₇Sc₀.₃₃N", "note": "Its cell has 28 Å², with an electrode strained by up to 2%. The film is reconstructed at the face that the polarisation points towards, which can move a barrier by several tenths of an eV. It has doubts on a distorted electrode. ", "r²SCAN+rVV10": 1.61, "PBEsol": 1.35, "LDA": 1.4, "RPBE": 1.44}, {"member": "ZnO", "note": "Its cell has 27 Å², with an electrode strained by up to 5%. The film is reconstructed at the face that the polarisation points towards, which can move a barrier by several tenths of an eV. It has doubts on a distorted electrode and the k-mesh. ", "r²SCAN+rVV10": -0.19, "PBEsol": -0.45, "LDA": -0.42, "RPBE": -0.31}, {"member": "Zn₀.₆₇Mg₀.₃₃O", "note": "Its cell has 27 Å², with an electrode strained by up to 4%. It has doubts on a distorted electrode, the k-mesh and carriers that may spill into the film in r²SCAN+rVV10. ", "r²SCAN+rVV10": -0.23, "PBEsol": -0.42, "LDA": -0.4, "RPBE": -0.3}], "agreement": {"margin": 0.05, "all methods": {"on_each_member's_sign": {"agree": 7, "disagree": 0}, "on_each_pair's_order": {"agree": 20, "disagree": 0, "too_close_to_tell": 1}}, "PBEsol against r²SCAN+rVV10": {"on_each_member's_sign": {"agree": 7, "disagree": 0}, "on_each_pair's_order": {"agree": 20, "disagree": 0, "too_close_to_tell": 1}, "mean_difference": -0.304, "mean_absolute_difference_as_percent_of_the_mean_size": 22.2, "mean_absolute_difference_in_changes_between_members_as_percent_of_their_mean_size": 7.9}, "LDA against r²SCAN+rVV10": {"on_each_member's_sign": {"agree": 7, "disagree": 0}, "on_each_pair's_order": {"agree": 20, "disagree": 0, "too_close_to_tell": 1}, "mean_difference": -0.29, "mean_absolute_difference_as_percent_of_the_mean_size": 21.2, "mean_absolute_difference_in_changes_between_members_as_percent_of_their_mean_size": 8.8}, "RPBE against r²SCAN+rVV10": {"on_each_member's_sign": {"agree": 7, "disagree": 0}, "on_each_pair's_order": {"agree": 20, "disagree": 0, "too_close_to_tell": 1}, "mean_difference": -0.194, "mean_absolute_difference_as_percent_of_the_mean_size": 14.2, "mean_absolute_difference_in_changes_between_members_as_percent_of_their_mean_size": 8.6}, "TASK against r²SCAN+rVV10": {"on_each_member's_sign": {"agree": 3, "disagree": 0}, "on_each_pair's_order": {"agree": 3, "disagree": 0}, "mean_difference": 0.52, "mean_absolute_difference_as_percent_of_the_mean_size": 24.9, "mean_absolute_difference_in_changes_between_members_as_percent_of_their_mean_size": 28.4}}}, {"quantity": "the electron barrier at the top electrode, with the polarisation pointing away from it, with HSE06's band edges, in eV"}, {"quantity": "the electron barrier at the top electrode, with the polarisation pointing away from it, in eV"}, {"quantity": "the upward polarisation in the film's middle, as a share of the bulk's at the same strain, after relaxing from the upward state", "methods_and_checks": ["Each is a shorted, periodic stack at 0 K, relaxed in r²SCAN+rVV10 in VASP from one domain, with interfaces that the learned potential PET-MAD proposed. The other methods are single points on that structure. The electrodes are strained onto the film, by amounts and in cells that can differ between members. An alloy is one ordered arrangement. A stack with an electrode of pure Fe, Co or Ni has collinear spin, and any other has no spin, even if it's magnetic. The barriers' changes on switching also miss our mark. Eight are a mean of 0.7 eV (130%) from measured ones, which is worse than guessing no change. SrRuO₃'s screening length on BaTiO₃ is 2.1 and 3.4 times two measured ones. An electrode twice as thick moved two stacks' changes by 0.05 eV (14 and 10%). Faces of nearly the same energy can have very different barriers, and the search can miss a lower one. Between HfO₂, Hf₀.₅Zr₀.₅O₂ and ZrO₂ on one electrode, beyond the usual shift between those films, 30% of the barriers differed by over 0.25 eV (14% of their mean), and the worst by 2.5 eV, which can reverse the change on switching. So such a difference may come from the face that was found, and not from the film or electrode."], "members": [{"member": "AlN", "note": "Its cell has 8 Å², with an electrode strained by up to 6%. The film is reconstructed at the face that the polarisation points towards, which can move a barrier by several tenths of an eV. ", "r²SCAN+rVV10": 1.02}, {"member": "Al₀.₆₇Sc₀.₃₃N", "note": "Its cell has 28 Å², with an electrode strained by up to 4%. It has doubts on a distorted electrode. ", "r²SCAN+rVV10": 1.01}, {"member": "Al₀.₈₆B₀.₁₄N", "note": "Its cell has 56 Å², with an electrode strained by up to 4%. Polarised upwards: Its middle is no longer one crystal: its layers differ, or its cells side by side do, as in domains. So no barrier or polarisation is given. The film is reconstructed at the face that the polarisation points towards, which can move a barrier by several tenths of an eV. It has doubts on a distorted electrode. "}, {"member": "Al₀.₈₆Sc₀.₁₄N", "note": "Its cell has 61 Å², with an electrode strained by up to 5%. ", "r²SCAN+rVV10": 1.03}, {"member": "GaN", "note": "Its cell has 61 Å², with an electrode strained by up to 4%. The film is reconstructed at the face that the polarisation points towards, which can move a barrier by several tenths of an eV. It has doubts on a distorted electrode and carriers that may spill into the film in r²SCAN+rVV10. ", "r²SCAN+rVV10": 1.02}, {"member": "Ga₀.₆₇Sc₀.₃₃N", "note": "Its cell has 28 Å², with an electrode strained by up to 2%. The film is reconstructed at the face that the polarisation points towards, which can move a barrier by several tenths of an eV. It has doubts on a distorted electrode. ", "r²SCAN+rVV10": 1.03}, {"member": "ZnO", "note": "Its cell has 27 Å², with an electrode strained by up to 5%. The film is reconstructed at the face that the polarisation points towards, which can move a barrier by several tenths of an eV. It has doubts on a distorted electrode and the k-mesh. ", "r²SCAN+rVV10": 1.02}, {"member": "Zn₀.₆₇Mg₀.₃₃O", "note": "Its cell has 27 Å², with an electrode strained by up to 4%. It has doubts on a distorted electrode, the k-mesh and carriers that may spill into the film in r²SCAN+rVV10. ", "r²SCAN+rVV10": 1.01}]}, {"quantity": "the top electrode's electron barrier with the polarisation pointing away from it, less that with it pointing towards it, in eV"}, {"quantity": "the top electrode's effective screening length, in Å"}, {"quantity": "the field along the polarisation, in MV/cm"}]}